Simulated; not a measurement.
{"formula": "TiVGeN", "space_group": "P-3m1", "property": "Bader charges", "method": {"name": "r²SCAN, with Bader's analysis of the density", "program": "our DFT code", "known_error": "In our tests on over 100 crystals, our DFT code's and VASP's mean charges of an element differed by 0.01 e in the median, and by about 0.3 e at most, in perchlorates, where our DFT code's match a calculation with all the electrons."}, "notes": ["Sites are numbered by element in the order of the structure's list, and are given only where an element's atoms differ by 0.05 e or more.", "A Bader charge is not an oxidation state: in a salt it's usually smaller, and in an alloy it also counts how the atoms share the space.", "Our own script averages the atoms' charges, and gives any maximum of the density on a bond between two like atoms of a non-metal or metalloid to those atoms.", "Electrons between the atoms, as in an electride, count as an atom's unless the density has a maximum there."], "caution": "The crystal's structure or ground state is in some doubt; see the notes after the results.", "values": {"mean_charges_e": {"Ti": 1.49, "V": 1.29, "Ge": -0.96, "N": -1.82}, "charges_of_unlike_sites_e": {"N1": -1.9, "N2": -1.75}, "mean_basin_volumes_Å3": {"Ti": 9.3, "V": 9.2, "Ge": 19.9, "N": 10.7}}, "structure": {"cell": {"a": 3.025, "c": 12.403}, "sites": [["Ti", "2d", "1/3", "2/3", 0.0922], ["V", "2d", "1/3", "2/3", 0.4177], ["Ge", "2d", "1/3", "2/3", 0.7414], ["N", "1a", 0, 0, 0], ["N", "1b", 0, 0, 0.5]], "relaxed_in": "r²SCAN", "starting_structure": "a calculated one from the Open Quantum Materials Database"}, "ground_state": {"method": "r²SCAN", "program": "our DFT code", "energy_above_hull_meV_per_atom": 95, "magnetic_order": "antiferromagnetic"}, "notes_on_the_results": {"notes": ["The remaining notes are on the crystal's structure and ground state.", "DFT often gives a metal weak moments that the real one lacks, so this one's may not be real."]}, "run_times": {"this_property": ["Our DFT code, r²SCAN single point with Bader charges (8 atoms, 972 k-points, spin-polarised): 2.5 min on 4 vCPUs (AMD EPYC)."]}}